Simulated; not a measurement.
{"formula": "C38H20N4O2", "space_group": "P-1", "property": "spin–orbit splittings at the band edges", "method": {"name": "r²SCAN with spin–orbit coupling", "program": "dft", "known_error": "In our tests on 11 semiconductors with no atom heavier than tellurium, r²SCAN's split-off energies were typically 5% under the measured ones (in Carrier and Wei, arXiv:cond-mat/0403409), while its gaps are usually too narrow, and its spin splittings have had only one test against measurement (Sakano et al., arXiv:1205.3005)."}, "notes": ["The bands, and so the gap, were made self-consistent with spin–orbit coupling, with no atom moved.", "The crystal has an inversion, which with time reversal keeps every level twofold, so no band's spins are split.", "Coordinates of k are in the reciprocal axes of the conventional cell."], "caution": "The crystal's structure or ground state is in some doubt; see the notes after the results.", "values": {"r²SCAN_gap_without_the_coupling_eV": 0.91, "r²SCAN_gap_with_the_coupling_eV": 0.91, "valence_top_at": "zone-boundary point k = (0.5, 0.5, −0.5)", "conduction_bottom_at": "zone-boundary point k = (0, 0.5, −0.5)", "valence_spin_splitting_meV": 0, "valence_spin_splitting_coefficient_α_eV_Å": 0, "conduction_spin_splitting_meV": 0, "conduction_spin_splitting_coefficient_α_eV_Å": 0}, "structure": {"cell": {"a": 7.051, "b": 9.464, "c": 10.428, "alpha": 111.11, "beta": 104.93, "gamma": 91.24}, "sites": [["C", "2i", 0.0165, 0.0859, 0.3029], ["C", "2i", 0.0425, 0.3476, 0.4726], ["C", "2i", 0.0648, 0.6116, 0.6415], ["C", "2i", 0.0843, 0.195, 0.445], ["C", "2i", 0.0864, 0.8742, 0.8071], ["C", "2i", 0.1077, 0.4594, 0.6141], ["C", "2i", 0.1298, 0.723, 0.7827], ["C", "2i", 0.1926, 0.1582, 0.5615], ["C", "2i", 0.2136, 0.4187, 0.7284], ["C", "2i", 0.234, 0.6792, 0.8953], ["C", "2i", 0.2378, 0.7016, 0.2757], ["C", "2i", 0.2544, 0.2657, 0.6982], ["C", "2i", 0.2632, 0.2694, 0.0985], ["C", "2i", 0.2724, 0.5316, 0.8691], ["C", "2i", 0.3796, 0.2618, 0.2277], ["C", "2i", 0.3927, 0.5348, 0.3831], ["C", "2i", 0.4305, 0.1143, 0.2143], ["C", "2i", 0.4394, 0.3806, 0.3621], ["C", "2i", 0.452, 0.6477, 0.5165], ["H", "2i", 0.046, 0.9688, 0.2809], ["H", "2i", 0.137, 0.9595, 0.9152], ["H", "2i", 0.1406, 0.686, 0.1708], ["H", "2i", 0.1577, 0.7436, 0.356], ["H", "2i", 0.2249, 0.0417, 0.5409], ["H", "2i", 0.282, 0.7651, 1.0033], ["H", "2i", 0.3333, 0.2339, 0.7855], ["H", "2i", 0.3463, 0.4982, 0.9566], ["H", "2i", 0.3704, 0.7804, 0.3027], ["H", "2i", 0.4185, 0.7625, 0.5316], ["O", "2i", 0.2907, 0.5531, 0.265], ["N", "2i", 0.1646, 0.2601, 0.9873], ["N", "2i", 0.4735, 0.9943, 0.2056]], "relaxed_in": "r²SCAN+rVV10", "starting_structure": "a measured one from the Crystallography Open Database"}, "ground_state": {"method": "r²SCAN+rVV10", "program": "dft", "energy_above_hull_meV_per_atom": 250, "magnetic_order": "none"}, "notes_on_the_results": {"notes": ["Without the coupling, neither edge is a threefold level that lies clear of the other bands, so no split-off energy is given.", "The remaining notes are on the crystal's structure and ground state.", "In our tests on crystals of molecules, so narrow a gap in r²SCAN+rVV10 was typically 25 to 40% narrower than HSE06's, which may itself be too narrow."]}, "run_times": {"this_property": ["r²SCAN single point, 2 runs (64 atoms): 11 s (16 k-points) and 22 s (80 k-points) on 16 vCPUs.", "r²SCAN single point with band energies, 2 runs (64 atoms, 45 k-points): 27 s (bands at 54 k-points) and 43 s (bands at 150 k-points) on 16 vCPUs (AMD EPYC).", "r²SCAN+SOC single point with band energies (64 atoms, 36 k-points, with a search for the band edges over many further k-points): 36 s on 16 vCPUs (AMD EPYC).", "Together these used 37 vCPU-minutes."]}}